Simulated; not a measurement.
{"formula": "Sr2ScMoO6", "space_group": "C2/m", "property": "relaxed structure and formation energy", "method": {"name": "r²SCAN+U (U = 2.7 eV on Mo)", "program": "dft", "known_error": "On oxides and halides with a U in our tests, it missed measured formation enthalpies by 0.03 eV per atom and volumes by 1% on average. Its competing phases and elements may have used any of our builds. Put on one zero, their energies agreed within 0.13 meV per atom in nine of ten, but about one magnetic run in fifty ended in another state."}, "notes": ["A learned potential took the relaxation's first steps, and DFT finished it. No distortion of lower symmetry was looked for, except any that an order of spins or orbitals brings, so the crystal may be unstable against one.", "The hull is built from a list of measured and predicted phases of these elements, in the same method. Most of those were relaxed by a learned potential and then loosely by DFT, which in a few left the potential's cell as it was.", "The energies of the metals with a U, and of O₂, F₂ and Cl₂, each have a shift that is fitted to measured formation enthalpies.", "A label such as O1 counts that element's sites, in the structure's order.", "The formation energy is relative to fcc Sr (ferromagnetic in r²SCAN, unlike the real metal; the moments lower that metal by about 8 meV per Sr atom), hcp Sc (ferromagnetic in r²SCAN, unlike the real metal; the moments lower that metal by about 40 meV per Sc atom), Mo's fitted energy and O₂'s fitted energy.", "Its gap is called direct or indirect in the zone of the magnetic cell, which is twice as large as the crystal's primitive cell and folds its bands.", "The gap in r²SCAN+U may be too narrow, but a U on Mo or W can also open a gap in a crystal that is really a metal.", "r²SCAN+U can choose the wrong magnetic order, or give one to a crystal that really has none.", "A U can give moments to a compound with one d electron that really has none, as it does the metal SrVO₃, and VO₂, whose ions really pair."], "caution": "Some of these results are doubtful; see the notes after them.", "structure": {"cell": {"a": 9.751, "b": 5.711, "c": 5.735, "beta": 126.01}, "sites": [["Sr", "4i", 0.2494, 0, 0.7417], ["Sc", "2a", 0, 0, 0], ["Mo", "2d", 0, 0.5, 0.5], ["O", "4i", 0.263, 0, 0.2002], ["O", "8j", 0.0342, 0.2542, 0.289]], "relaxed_in": "r²SCAN+U (U = 2.7 eV on Mo)", "before_relaxation": {"source": "a calculated one from the Alexandria database", "space_group": "C2/m", "cell": {"a": 9.866, "b": 5.778, "c": 5.795, "beta": 125.9}, "sites": [["Sr", "4i", 0.2494, 0, 0.7398], ["Sc", "2a", 0, 0, 0], ["Mo", "2d", 0, 0.5, 0.5], ["O", "4i", 0.2619, 0, 0.1939], ["O", "8j", 0.0371, 0.2535, 0.291]]}}, "values": {"formation_energy_eV_per_atom": -3.115, "energy_above_hull_meV_per_atom": 0, "band_gap_eV": 0.92, "gap_is_direct": false, "least_direct_gap_eV": 0.95, "density_g_per_cm3": 5.3, "volume_Å3_per_atom": 12.92, "magnetic_order": "antiferromagnetic", "kind_of_order_is_decided_in_this_method": true, "net_moment_μB_per_formula_unit": 0.0, "dimensions_of_bonding": 3, "is_polar": false, "nearest_neighbours_Å": {"Mo–O": 1.9, "Sc–O": 2.08, "Sr–O": 2.55}, "neighbours": {"Sr": "11 O at 2.55 to 3.05 Å [1 more O at 3.19 Å]", "Sc": "6 O (4 at 2.08 and 2 at 2.11 Å) [ScO₆ octahedron]", "Mo": "6 O (2 at 1.90 and 4 at 2.01 Å) [MoO₆ octahedron]", "O1": "1 Mo at 1.90 Å, 1 Sc at 2.11 Å (Mo–O–Sc 159°) and 3 Sr (1 at 2.55 and 2 at 2.89 Å)", "O2": "1 Mo at 2.01 Å, 1 Sc at 2.08 Å (Mo–O–Sc 165°) and 4 Sr (2 at 2.62, 1 at 3.04 and 1 at 3.05 Å)"}, "shortest_distances_of_other_pairs_Å": {"Sr–Sc": 3.44, "Sr–Mo": 3.45, "Sr–Sr": 3.94, "Sc–Mo": 3.94}, "lowest_mixture_of_other_formulas": [{"formula": "Sr3Sc2MoO9", "space_group": "C2/m", "share_of_atoms": 0.75, "formation_energy_eV_per_atom": -3.243, "structure_is_by_analogy": true}, {"formula": "SrMoO3", "space_group": "P-1", "share_of_atoms": 0.25, "formation_energy_eV_per_atom": -2.637, "structure_is_from": "the Materials Project"}], "energy_above_that_mixture_meV_per_atom": -24}, "notes_on_the_results": {"notes": ["Through its 11 O, Sr shares faces with 4 Sr, 3 Sc and 3 Mo, edges with 2 Sr, 1 Sc and 1 Mo, and corners with 10 Sr. Through its 6 O, Sc shares faces with 6 Sr, edges with 2 Sr, and corners with 6 Mo. Through its 6 O, Mo shares faces with 6 Sr, edges with 2 Sr, and corners with 6 Sc.", "Another structure of this formula, one from Alexandria in space group P2_1/c, lies 1 meV per atom below the crystal, which counts as a tie, and has nearly the same volume.", "In its magnetic order, a distortion strains the crystal by up to 0.3% and shifts atoms by up to 0.06 Å, which is averaged out in the structure that is given.", "Occupations of the d shells' natural orbitals, out of 1 for each spin, with U = 2.7 eV on Mo: Mo, majority 0.97, 0.41, 0.38, 0.34, 0.33 and minority 0.38, 0.37, 0.30, 0.29, 0.25.", "The electrons with a U may settle in several states, and this is the lowest that a search found in this cell."]}, "run_times": {"relaxation_and_ground_state": ["The learned potential PET-MAD, first guess at the structure, which DFT may not use (10 atoms): 11 s on 4 vCPUs (AMD EPYC).", "r²SCAN+U single point, 13 runs: from 5 s (10 atoms, 5×5×5 k-mesh, light settings) to 21 s (10 atoms, 144 k-points, spin-polarised, light settings) on 4 vCPUs (AMD EPYC), summing to 3.1 min.", "r²SCAN+U single point, 8 runs (spin-polarised): from 9 s (20 atoms, 72 k-points, light settings) to 38 s (20 atoms, 192 k-points) on 16 vCPUs (AMD EPYC), summing to 2.1 min.", "r²SCAN+U search for the lowest filling of the orbitals, 3 runs (spin-polarised, light settings): from 9 s (20 atoms, 12 k-points) to 44 s (10 atoms, 3×3×3 k-mesh) on 4 vCPUs (AMD EPYC), summing to 95 s.", "r²SCAN+U relaxation, 3 runs (spin-polarised): from 15 s (10 atoms, 5×5×5 k-mesh, 8 steps) to 60 s (20 atoms, 72 k-points, 9 steps) on 16 vCPUs (AMD EPYC), summing to 2.0 min.", "r²SCAN+U single point with band energies, 2 runs (20 atoms, 192 k-points, spin-polarised): 40 s (bands at 67 k-points) and 65 s (bands at 274 k-points) on 16 vCPUs (AMD EPYC).", "Together these used 1.9 vCPU-hours."]}}